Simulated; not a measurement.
{"formula": "ZnIn2Se3S", "space_group": "P1", "property": "Seebeck coefficient against doping and temperature", "of": {"carriers": "holes"}, "method": {"name": "Boltzmann equation at a constant relaxation time, on r²SCAN's bands with spin–orbit coupling and without rVV10", "program": "The DFT code and BoltzTraP2 26.3.1", "known_error": "In our only tests with gaps over 1 eV in r²SCAN, on three oxides and TiCoSb, whose gaps reach 2.2 eV, it fell short of all 14 measured coefficients, typically by a third."}, "notes": ["BoltzTraP2 interpolated the bands from 440 k-points that symmetry leaves distinct, and misses further points near the edges by about 1 meV.", "Each mass is that of one parabolic band with as many holes and the same conductivity or Seebeck coefficient.", "The values without an axis are for grains of all orientations side by side. In so low a symmetry the axes are the conductivity's principal ones, which are found anew at each doping and temperature.", "While one sign of carrier conducts, the coefficient depends on how the relaxation time changes with energy, and not on its length. The second set of values has scattering in proportion to the density of states, which in doped crystals missed measurements by more, nearly always falling short, and sometimes had the wrong sign.", "Doping only moves the Fermi level in the static crystal's bands, which is crude at 10²¹ per cm³. Phonon drag and polarons are left out, and whether the crystal can be so doped or so heated isn't calculated.", "The remaining notes are on the crystal's structure and ground state.", "The gap in r²SCAN+rVV10 is typically 20 to 30% too narrow, by our tests."], "caution": "Some of these results are doubtful; see the notes after them.", "structure": {"cell": {"a": 5.64, "b": 5.649, "c": 6.952, "alpha": 66.15, "beta": 66.18, "gamma": 89.61}, "sites": [["Zn", "1a", 0, 0, 0], ["In", "1a", 0.5071, 0.4895, 0.0034], ["In", "1a", 0.756, 0.2444, 0.5091], ["Se", "1a", 0.1366, 0.0735, 0.2685], ["Se", "1a", 0.3513, 0.8616, 0.7384], ["Se", "1a", 0.6067, 0.6475, 0.2692], ["S", "1a", 0.9011, 0.3707, 0.7541]], "relaxed_in": "r²SCAN+rVV10", "starting_structure": "a calculated one from the Open Quantum Materials Database"}, "values": {"net_doping_per_cm3": [1e+18, 1e+19, 1e+20, 1e+21], "seebeck_coefficient_microvolt_per_K": {"300 K": [469, 282, 147, 57], "600 K": [625, 429, 249, 109], "900 K": [704, 506, 314, 149]}, "seebeck_coefficient_with_scattering_by_density_of_states_microvolt_per_K": {"300 K": [356, 171, 57, 21], "600 K": [497, 303, 137, 45], "900 K": [582, 386, 202, 70]}, "seebeck_coefficient_by_axis_microvolt_per_K": {"best conducting": {"300 K": [463, 276, 140, 55], "600 K": [615, 419, 240, 104], "900 K": [695, 497, 306, 143]}, "second": {"300 K": [465, 280, 149, 57], "600 K": [625, 429, 250, 108], "900 K": [704, 506, 314, 147]}, "third": {"300 K": [505, 317, 167, 64], "600 K": [652, 456, 270, 122], "900 K": [727, 529, 335, 164]}}, "conductivity_over_relaxation_time_1e18_per_ohm_m_s": {"300 K": [0.04, 0.38, 3.2, 27], "600 K": [0.031, 0.31, 3.0, 26], "900 K": [0.028, 0.28, 2.7, 24]}, "conductivity_over_relaxation_time_by_axis_1e18_per_ohm_m_s": {"best conducting": {"300 K": [0.061, 0.58, 4.6, 36], "600 K": [0.044, 0.44, 4.1, 34], "900 K": [0.037, 0.37, 3.6, 31]}, "second": {"300 K": [0.045, 0.42, 3.5, 30], "600 K": [0.035, 0.34, 3.3, 29], "900 K": [0.031, 0.3, 3.0, 27]}, "third": {"300 K": [0.015, 0.15, 1.5, 16], "600 K": [0.015, 0.15, 1.5, 15], "900 K": [0.015, 0.15, 1.5, 15]}}, "undoped_seebeck_coefficient_microvolt_per_K": {"900 K": -561}, "undoped_seebeck_coefficient_with_scattering_by_density_of_states_microvolt_per_K": {"900 K": -844}, "undoped_seebeck_coefficient_by_axis_microvolt_per_K": {"best conducting": {"900 K": -502}, "second": {"900 K": -552}, "third": {"900 K": -656}}, "undoped_conductivity_over_relaxation_time_1e18_per_ohm_m_s": {"900 K": 0.00041}, "undoped_conductivity_over_relaxation_time_by_axis_1e18_per_ohm_m_s": {"best conducting": {"900 K": 0.00047}, "second": {"900 K": 0.00043}, "third": {"900 K": 0.00033}}, "undoped_carriers_of_each_sign_per_cm3": {"900 K": 2500000000000000.0}, "fermi_level_below_the_valence_band_top_eV": {"300 K": [-0.07, -0.01, 0.08, 0.25], "600 K": [-0.22, -0.1, 0.03, 0.23], "900 K": [-0.4, -0.22, -0.04, 0.2]}, "conductivity_mass_in_electron_masses": {"300 K": [0.7, 0.74, 0.89, 1.0], "600 K": [0.9, 0.9, 0.95, 1.1], "900 K": [1.0, 1.0, 1.0, 1.2]}, "seebeck_mass_in_electron_masses": {"300 K": [0.83, 0.88, 1.3, 1.9], "600 K": [1.4, 1.4, 1.6, 2.0], "900 K": [1.7, 1.7, 1.8, 2.0]}, "highest_power_factor_over_relaxation_time_1e10_W_per_m_K2_s": {"300 K": 9.5, "600 K": 31, "900 K": 53}, "doping_at_that_power_factor_per_cm3": {"300 K": 5e+20, "600 K": 1e+21, "900 K": 1e+21}, "seebeck_coefficient_at_that_power_factor_microvolt_per_K": {"300 K": 82, "600 K": 109, "900 K": 149}, "with_a_coefficient_of_at_least_100_microvolt_per_K": {"highest_power_factor_over_relaxation_time_1e10_W_per_m_K2_s": {"300 K": 9.2}, "doping_at_that_power_factor_per_cm3": {"300 K": 3e+20}, "seebeck_coefficient_at_that_power_factor_microvolt_per_K": {"300 K": 101}}, "gap_of_these_bands_eV": 1.51}, "ground_state": {"method": "r²SCAN+rVV10", "program": "dft", "energy_above_hull_meV_per_atom": 10, "magnetic_order": "none"}, "notes_on_the_results": {"notes": ["The bands have a gap of 1.51 eV, against a gap of 1.60 eV without spin–orbit coupling.", "Within 0.3 eV of their top, the valence bands have maxima at Γ (one valley) and at Γ (one valley, 0.10 eV lower).", "The undoped values hang on the gap, and the coefficient above all on the assumption that electrons and holes have the same relaxation time. At 900 K they hold only for a perfect crystal, since a real one's defects can outnumber so few carriers. At 900 K the coefficient can be tens of μV/K off, since the sums count no state over 18 kT from the Fermi level. At 300 and 600 K the gap is too wide for the sums to give them.", "The highest power factor is sought among the dopings of 10¹⁷ to 10²¹ per cm³ that give the coefficient the carriers' own sign, and leave the Fermi level within 0.5 eV of the gap. At 600 and 900 K it is still rising at one of those limits. At 300 K its coefficient is under 100 μV/K in size, so the carriers' own conduction of heat would leave a poor thermoelectric."]}, "run_times": {"this_property": ["r²SCAN single point, 2 runs (7 atoms): 13 s (4×4×4 k-mesh) and 38 s (240 k-points) on 4 vCPUs (AMD EPYC).", "r²SCAN single point with band energies (7 atoms, 4×4×4 k-mesh, bands at 202 k-points): 14 s on 16 vCPUs (AMD EPYC).", "r²SCAN single point with band energies (7 atoms, 4×4×4 k-mesh, bands at 7 k-points): 14 s on 4 vCPUs (AMD EPYC).", "r²SCAN+SOC single point with band energies, 3 runs (7 atoms, 4×4×4 k-mesh): from 23 s (bands at 126 k-points) to 46 s (bands at 216 k-points) on 16 vCPUs (AMD EPYC), summing to 95 s.", "BoltzTraP2, band interpolation and Boltzmann transport (7 atoms, 12 bands, 440 irreducible k-points): 9 s on 4 vCPUs (Intel Xeon).", "BoltzTraP2, band interpolation and search for valleys (7 atoms, 12 bands, 440 irreducible k-points): 5 s on 4 vCPUs (Intel Xeon).", "Together these used 34 vCPU-minutes."]}}